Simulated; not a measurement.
{"formula": "SrIr2P2", "space_group": "P3_221", "property": "surface energy and band edges", "of": {"face": "(1 0 -1 1)", "terminations": ["half a plane of Ir, with P at 0.41 Å, Ir at 0.79 Å and P at 0.91 Å beneath it as cut", "half a plane of Ir, with P at 0.41 Å, Ir at 0.79 Å and P at 0.91 Å beneath it as cut"]}, "method": {"name": "r²SCAN on a slab, with HSE06 for the band edges that are marked so", "program": "dft", "known_error": "In our tests on ten faces, ionisation energies were on average 0.4 eV off in HSE06 and 0.8 in r²SCAN, and up to 1.1 and 1.7 too low (MgO), and seven faces' affinities 0.3 and 0.4 eV off on average, and up to 0.9 and 1.2; the surface energy is untested."}, "notes": ["The band edges given are the crystal's own.", "The surface stress is rough: in our test on one face of a metal, it went from 0.8 to 1.9 N/m with the mesh and the thickness.", "The cut leaves half of one plane on each side, and a face that ends in a whole plane can have very different values.", "The slab's two sides end in the same planes, but their atoms may lie differently, so its energy and stress are their means, and any pair of numbers has one for each.", "The slab is bare and stoichiometric. A learned potential (PET-OMat) chose its cut and starting positions, from which r²SCAN relaxed it, with its middle held. A reconstruction may have been missed.", "The remaining notes are on the crystal's structure and ground state.", "The ground state's two gaps alone don't show whether spin–orbit coupling has inverted the bands.", "With spin–orbit coupling a gap in r²SCAN is usually too narrow, unless the bands are inverted, so it needn't be nearer the real one than the gap without."], "caution": "Some of these results are doubtful; see the notes after them.", "structure": {"cell": {"a": 6.729, "c": 7.11}, "sites": [["Sr", "3a", 0.3997, 0, "2/3"], ["Ir", "3a", 0.8707, 0, "2/3"], ["Ir", "3b", 0.4902, 0, "1/6"], ["P", "6c", 0.1232, 0.7839, 0.0422]], "relaxed_in": "r²SCAN", "starting_structure": "a calculated one from the Materials Project", "slab": {"atoms": 150, "thickness_A": 22.5, "surface_cell": {"a": 9.79, "b": 13.46, "gamma": 110.1}}}, "values": {"mean_surface_energy_J_per_m2": 1.37, "ionisation_energy_eV": [4.22, 4.25], "electron_affinity_eV": [3.84, 3.87], "ionisation_energy_hse06_eV": [4.3, 4.34], "electron_affinity_hse06_eV": [3.68, 3.72], "work_function_eV": [4.14, 4.17], "mean_tensile_surface_stress_averaged_over_directions_N_per_m": 0.9, "outer_atoms_move_out_from_slab_middle_A": [{"Ir": -0.35}, {"Ir": -0.37}]}, "ground_state": {"method": "r²SCAN", "program": "dft", "energy_above_hull_meV_per_atom": 0, "magnetic_order": "none"}, "notes_on_the_results": {"notes": ["The slab has no gap, because its faces have states of their own or charge passes between them. Moments or a larger reconstruction could open a gap and lower the energy.", "The band edges in HSE06 rest on its gap for the crystal, of 0.62 eV. In our tests on eight semiconductors of Ru or Ir, HSE06's gaps were 0.3 eV wider than measured on average, and r²SCAN's were the nearer in six.", "HSE06 was run on a mesh that is coarse for a slab with no gap, so its band edges are less sure.", "The cut breaks 9.7 Ir–P (2.27 to 2.32 Å) and 9.7 Sr–P (3.11 to 3.16 Å) bonds per nm², besides 1.6 Ir–Ir (2.81 Å) contacts, for the two new faces together.", "The values leave out spin–orbit coupling, which takes the crystal's gap from 0.38 to 0.28 eV, and can move both band edges. If it inverts the bands, the real face may have states that cross the gap.", "Another cut of this face gives 1.4 J/m², as the mean of its two sides.", "Another cut of this face gives 1.4 J/m².", "The remaining notes are on the crystal's structure and ground state.", "In r²SCAN, a gap as narrow as this crystal's is often half the real one, or less."]}, "run_times": {"this_property": ["The learned potential PET-OMat, first guess at the structure, which DFT may not use (15 atoms): 7 s on 4 vCPUs (AMD EPYC).", "The learned potential PET-OMat, screening and relaxations of candidate slabs, 4 runs (at most 128 atoms): from 65 s (1 face) to 6.2 min (13 faces) on 16 vCPUs, summing to 9.8 min.", "r²SCAN single point, 33 runs: from 16 s (30 atoms, 9 k-points, cell with vacuum) to 16 min (150 atoms, 30 k-points, cell with vacuum) on 16 vCPUs (AMD EPYC), summing to 2.0 h.", "r²SCAN single point, 3 runs (15 atoms): from 23 s (5×5×5 k-mesh) to 56 s (120 k-points) on 4 vCPUs (AMD EPYC), summing to 2.2 min.", "r²SCAN relaxation in a fixed cell, 18 runs (cell with vacuum): from 50 s (30 atoms, 16 k-points, 6 steps) to 12 min (150 atoms, 12 k-points, 6 steps) on 16 vCPUs (AMD EPYC), summing to 66 min.", "HSE06 single point with band energies (15 atoms, 4×4×4 k-mesh, bands at 4 k-points): 69 s on 16 vCPUs (AMD EPYC).", "r²SCAN single point with band energies, 2 runs (15 atoms, bands at 1 k-point): 14 s (4×4×4 k-mesh) and 18 s (100 k-points) on 4 vCPUs (AMD EPYC).", "HSE06 single point, 4 runs (cell with vacuum): from 6.2 min (30 atoms, 9 k-points) to 73 min (60 atoms, 6 k-points) on 16 vCPUs (AMD EPYC), summing to 2.0 h.", "HSE06 single point, 2 runs (90 atoms, 6 k-points, cell with vacuum): 55 min to 3.3 h each on 32 vCPUs.", "Together these used 220 vCPU-hours.", "These runs were for 6 cuts of its faces together."]}}